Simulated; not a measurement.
{"formula": "Cu4GaGe", "space_group": "Imma", "property": "relaxed structure and formation energy", "method": {"name": "r²SCAN", "program": "dft", "known_error": "On alloys and other crystals with few anions or none in our tests, it missed measured formation enthalpies by 0.05 eV per atom and volumes by 1.5% on average. Its competing phases and elements may have used any of our builds. Put on one zero, their energies agreed within 0.13 meV per atom in nine of ten, but about one magnetic run in fifty ended in another state."}, "notes": ["A learned potential took the relaxation's first steps, and DFT finished it. No distortion of lower symmetry was looked for, except any that an order of spins or orbitals brings, so the crystal may be unstable against one.", "The hull is built from a list of measured and predicted phases of these elements, in the same method. Most of those were relaxed by a learned potential and then loosely by DFT, which in a few left the potential's cell as it was.", "In our tests the cohesive energies of 22 transition metals missed by 0.4 eV per atom on average, and a compound carries its elements' errors in proportion.", "The states at the Fermi level are averaged over about 0.1 eV.", "A label such as Cu1 counts that element's sites, in the structure's order.", "The formation energy is relative to fcc Cu, α-Ga and diamond Ge.", "Our list of phases has no other structure of this formula, so none was compared."], "structure": {"cell": {"a": 4.242, "b": 15.528, "c": 4.687}, "sites": [["Cu", "8h", 0, 0.0876, 0.4349], ["Cu", "8h", 0, 0.1657, 0.9185], ["Ga", "4e", 0, 0.25, 0.4343], ["Ge", "4a", 0, 0, 0]], "relaxed_in": "r²SCAN", "before_relaxation": {"source": "a calculated one from the Alexandria database", "space_group": "Imma", "cell": {"a": 4.287, "b": 15.801, "c": 4.745}, "sites": [["Cu", "8h", 0, 0.0877, 0.4357], ["Cu", "8h", 0, 0.166, 0.9187], ["Ga", "4e", 0, 0.25, 0.4367], ["Ge", "4a", 0, 0, 0]]}}, "values": {"formation_energy_eV_per_atom": 0.001, "energy_above_hull_meV_per_atom": 74, "cohesive_energy_eV_per_atom": 3.71, "band_gap_eV": 0.0, "states_at_fermi_level_per_eV_per_atom": 0.19, "unenhanced_sommerfeld_coefficient_mJ_per_K2_per_mol_of_atoms": 0.45, "density_g_per_cm3": 8.53, "volume_Å3_per_atom": 12.86, "magnetic_order": "none", "dimensions_of_bonding": 3, "is_polar": false, "nearest_neighbours_Å": {"Cu–Ge": 2.45, "Cu–Ga": 2.52, "Cu–Cu": 2.54}, "neighbours": {"Cu1": "4 Ge (1 at 2.45, 2 at 2.54 and 1 at 2.98 Å), 1 Ga at 2.52 Å and 7 Cu at 2.54 to 2.79 Å [distorted anticuboctahedron]", "Cu2": "7 Cu at 2.54 to 2.71 Å, 4 Ga (2 at 2.59, 1 at 2.62 and 1 at 2.75 Å) and 1 Ge at 2.60 Å [anticuboctahedron]", "Ga": "10 Cu at 2.52 to 2.75 Å and 2 Ga at 2.74 Å [anticuboctahedron]", "Ge": "10 Cu (8 at 2.45 to 2.60 and 2 at 2.98 Å)"}, "shortest_distances_of_other_pairs_Å": {"Ge–Ge": 3.16}, "lowest_mixture_of_other_formulas": [{"formula": "Cu4Ga", "space_group": "Pnma", "share_of_atoms": 0.833, "formation_energy_eV_per_atom": -0.087, "structure_is_by_analogy": true}, {"formula": "Ge", "share_of_atoms": 0.167}], "energy_above_that_mixture_meV_per_atom": 74}, "notes_on_the_results": {"notes": ["No lower state came from starting with parallel spins."]}, "run_times": {"relaxation_and_ground_state": ["The learned potential PET-MAD, first guess at the structure, which DFT may not use (12 atoms): 11 s on 4 vCPUs (AMD EPYC).", "r²SCAN single point, 5 runs (12 atoms): from 13 s (240 k-points, light settings) to 31 s (576 k-points) on 4 vCPUs, summing to 1.9 min.", "r²SCAN relaxation, 2 runs (12 atoms, 5 steps): 12 s (243 k-points) and 16 s (576 k-points) on 16 vCPUs (AMD EPYC).", "r²SCAN single point with band energies (12 atoms, 336 k-points, bands at 296 k-points): 31 s on 16 vCPUs (Intel Xeon).", "Together these used 24 vCPU-minutes."]}}